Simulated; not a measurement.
{"formula": "BiSCl", "space_group": "Pnma", "property": "lattice thermal conductivity", "of": {"temperature_K": 300}, "method": {"name": "the phonons' Boltzmann equation with three-phonon, four-phonon and isotope scattering, and wave-like tunnelling between branches, on forces from r²SCAN+rVV10", "program": "The DFT code, phono3py 4.13 and FourPhonon 1.3, with our own scripts for the force constants", "known_error": "In our test of r²SCAN+rVV10 near 300 K on 14 crystals of layers or chains, and none of molecules, it was typically a factor of 1.4 from the measured value, and mostly too high."}, "notes": ["The conductivity is a mean over directions, for the perfect lattice as it is at 0 K, whether or not that survives to this temperature.", "The force constants were fitted to the forces in 118 randomly displaced supercells, with Born charges found by perturbation theory with r²SCAN.", "Across weak bonds the value is the least sure: in three layered crystals, other random supercells moved it by 11 to 24%, and the ratio of the best direction to the worst by up to 37%.", "The strongest bonds set the cubic forces' share, which says little of a loosely held atom.", "The carriers' medians are weighted by the heat that each mode carries, and that of the free path needn't be the product of the other two. These medians follow whichever modes still carry the heat, so more scattering can raise them.", "The carriers' speed along a direction is only its part that way, and the figures that name no direction are of the mean.", "Branches are counted from the lowest at each wavevector.", "The phonons' mesh has 735 wavevectors, and a listed mode's share of the heat is that of all its equivalent wavevectors together. The modes nearest Γ also stand for the longer waves that the mesh misses, so their shares, and those of the lowest frequencies, depend on the mesh.", "Tunnelling between branches is in the conductivity, and is left out of the shares of the heat and of the medians.", "Wavevectors q are in the reciprocal axes of the conventional cell.", "The vibrations are calculated without spin–orbit coupling, which can shift them with such heavy atoms.", "The remaining notes are on the crystal's structure and ground state.", "Without spin–orbit coupling, the gap in r²SCAN+rVV10 of a compound of Pb, Bi or Po can be far wider than the real one, as it is in PbTe and Bi₂Te₃.", "With spin–orbit coupling a gap in r²SCAN+rVV10 is usually too narrow, so it needn't be nearer the real one than the gap without."], "values": {"conductivity_W_per_m_K": 1.4, "conductivity_by_axis_W_per_m_K": {"a": 0.67, "b": 2.7, "c": 0.81}, "isotopically_pure_conductivity_W_per_m_K": 1.4, "conductivity_in_100_nm_grains_W_per_m_K": 1.1, "conductivity_by_axis_within_one_100_nm_grain_W_per_m_K": {"a": 0.5, "b": 2.2, "c": 0.59}, "frequency_below_which_heat_is_carried_in_100_nm_grains_cm-1": {"50%": 37, "90%": 107}, "percent_of_heat_by_the_lowest_three_branches_in_100_nm_grains": 55, "lattice_thermal_diffusivity_mm2_per_s": 0.92, "isochoric_heat_capacity_MJ_per_m3_K": 1.52, "heat_carriers": {"median_free_path_nm": 14, "median_speed_km_per_s": 1.5, "median_lifetime_ps": 10, "percent_of_heat_capacity_that_carries_half_the_heat": 1.9}, "heat_carriers_along_the_best_direction": {"median_speed_km_per_s": 1.4, "median_lifetime_ps": 7.8, "percent_of_heat_capacity_that_carries_half_the_heat": 2.2}, "heat_carriers_along_the_worst_direction": {"median_speed_km_per_s": 1.1, "median_lifetime_ps": 20, "percent_of_heat_capacity_that_carries_half_the_heat": 0.23}, "frequency_below_which_heat_is_carried_cm-1": {"50%": 29, "90%": 89}, "percent_of_heat_by_frequency_cm-1": {"0 to 20": 28, "20 to 40": 38, "40 to 60": 11, "60 to 80": 12, "80 to 100": 3, "100 to 120": 2, "120 to 140": 2, "over 140": 4}, "percent_of_heat_by_branch": {"1": 21, "2": 21, "3": 21, "4": 7, "5": 2, "6": 2, "7 to 36": 26}, "modes_that_carry_the_most_heat": [{"branch": 3, "at": "q = (0, 1/15, 0)", "equivalent_wavevectors": 2, "frequency_cm-1": 19, "speed_km_per_s": 3.4, "lifetime_ps": 48, "percent_of_heat": 3.0}, {"branch": 3, "at": "q = (0, 1/15, 1/7)", "equivalent_wavevectors": 4, "frequency_cm-1": 23, "speed_km_per_s": 3.1, "lifetime_ps": 32, "percent_of_heat": 2.7}, {"branch": 2, "at": "q = (1/7, 1/15, 1/7)", "equivalent_wavevectors": 8, "frequency_cm-1": 16, "speed_km_per_s": 1.8, "lifetime_ps": 39, "percent_of_heat": 2.0}, {"branch": 3, "at": "q = (0, 0, 1/7)", "equivalent_wavevectors": 2, "frequency_cm-1": 11, "speed_km_per_s": 2.2, "lifetime_ps": 78, "percent_of_heat": 1.6}, {"branch": 2, "at": "q = (0, 1/15, 0)", "equivalent_wavevectors": 2, "frequency_cm-1": 9, "speed_km_per_s": 1.7, "lifetime_ps": 97, "percent_of_heat": 1.5}, {"branch": 3, "at": "q = (1/7, 0, 1/7)", "equivalent_wavevectors": 4, "frequency_cm-1": 21, "speed_km_per_s": 2.4, "lifetime_ps": 25, "percent_of_heat": 1.4}, {"branch": 1, "at": "q = (0, 0, 1/7)", "equivalent_wavevectors": 2, "frequency_cm-1": 7, "speed_km_per_s": 1.5, "lifetime_ps": 140, "percent_of_heat": 1.3}, {"branch": 1, "at": "q = (0, 1/15, 1/7)", "equivalent_wavevectors": 4, "frequency_cm-1": 10, "speed_km_per_s": 1.4, "lifetime_ps": 70, "percent_of_heat": 1.3}], "heat_capacity_weighted_anharmonic_linewidth_percent_of_frequency": 3.9, "cubic_forces_at_classical_thermal_displacements_percent_of_harmonic": 17, "four_phonon_percent_of_heat_carrying_phonons_scattering": 13, "tunnelling_percent_of_conductivity": 9}, "structure": {"cell": {"a": 7.815, "b": 3.99, "c": 9.898}, "sites": [["Bi", "4c", 0.1394, 0.25, 0.1342], ["S", "4c", 0.3225, 0.25, 0.451], ["Cl", "4c", 0.0175, 0.25, 0.6909]], "relaxed_in": "r²SCAN+rVV10", "starting_structure": "a measured one from the Crystallography Open Database"}, "ground_state": {"method": "r²SCAN+rVV10", "program": "dft", "energy_above_hull_meV_per_atom": 0, "magnetic_order": "none"}, "notes_on_the_results": {"notes": ["The conductivity would be 15% higher without four-phonon scattering, and 3% lower in the relaxation-time approximation.", "Our own correction for the longest sound waves, which phono3py's mesh samples poorly, gives 9% of the conductivity.", "The grains' walls are taken to scatter every phonon. The conductivity in grains includes 0.13 W/(m K) of tunnelling, which was calculated again with the walls' scattering added to the modes' widths. The values by axis within one grain include tunnelling.", "Tunnelling isn't calculated again for the mean values without four-phonon scattering and with one isotope of each element, but is held at 0.13 W/(m K).", "By the fitted force constants, the lowest optical mode at Γ is 28 cm⁻¹, moving the atoms mostly along b, with 92% of its kinetic energy on Bi; and the lowest mode of the waves that double the cell, at q = (1/2, 0, 1/2), is 21 cm⁻¹, with 80% of its kinetic energy on Bi and 11% on S. Under 40 cm⁻¹ the fit can be off by tens of cm⁻¹, and can hide a weak instability. A mode can be low because its atoms are heavy, so these shares needn't show which atom is held most loosely.", "A separate calculation of its harmonic spectrum, by frozen waves, found no imaginary mode at its own wavevectors."]}, "run_times": {"this_property": ["Drawing of randomly displaced supercells: 2 s on 4 vCPUs (AMD EPYC).", "r²SCAN+rVV10 single point, 112 runs: from 7 s (48 atoms, 4 k-points) to 26 s (60 atoms, 2 k-points) on 16 vCPUs (AMD EPYC), summing to 20 min.", "r²SCAN+rVV10 single point, 10 runs: from 13 s (36 atoms, 4 k-points) to 19 s (48 atoms, 2 k-points) on 4 vCPUs (AMD EPYC), summing to 2.6 min.", "r²SCAN DFPT permittivity and Born charges with their ground state (12 atoms, 60 k-points, further k-points of its own for the field's response): 34 s on 16 vCPUs (AMD EPYC).", "phono3py and FourPhonon, phonon Boltzmann transport with three-phonon scattering and randomly sampled four-phonon processes, after a fit of force constants to given forces (12 atoms, 735 three-phonon q-points): 3.8 min on 16 vCPUs (AMD EPYC).", "Together these used 6.7 vCPU-hours."]}}